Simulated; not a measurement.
{"formula": "ZrRh3", "space_group": "Pm-3m", "property": "orbital make-up of the electronic states", "method": {"name": "r²SCAN, with Löwdin's projections of the states", "program": "our DFT code", "known_error": "In our tests on 61 crystals, our DFT code and VASP agreed within 0.05 eV on a centre and 1 point on a share nine times in ten, but another choice of orbitals often changes a share by 10 to 60% of itself, and typically moves a centre by 0.1 eV, or by 0.3 for an early metal's d and 0.7 for a metal's p."}, "notes": ["Our DFT code projects the states on free atoms' orbitals, made orthogonal by Löwdin's method, and our own script averages over energy, so counts and shares are approximate.", "A shell's centre is the mean energy of the middle 80% of its filled states, over all its element's atoms, and its marks are the means around their 10% and 90% points. Its count includes its share of the bonds, so a formally empty shell has one too.", "Energies are from the Fermi level, and states are counted down to −12 eV, or −17 for Zr 4d. A shell may have gaps between its marks, so its centre is a mean and needn't be a level. Weight in a distant band can pull a mark far out, and the centre too.", "Densities of states are of both spins, and are converged to about 5%, except beside narrow peaks and in dips. Those at the Fermi level are averaged over about 0.1 eV, so beside a steep edge they take in its tail.", "The rest of the states lies in shells that aren't named, such as most elements' outer s, or in no orbital, as between the atoms. Most metals' empty p shells aren't projected on, so their neighbours' counts and shares take in part of that weight."], "structure": {"cell": {"a": 3.93}, "sites": [["Zr", "1a", 0, 0, 0], ["Rh", "3c", 0, 0.5, 0.5]], "relaxed_in": "r²SCAN", "starting_structure": "a measured one from the Crystallography Open Database"}, "values": {"filled_shells": {"Zr 4d": {"electrons_per_atom": 2.9, "centre_eV": -2.89, "lower_mark_eV": -4.8, "upper_mark_eV": -0.6}, "Rh 4d": {"electrons_per_atom": 8.2, "centre_eV": -2.61, "lower_mark_eV": -4.6, "upper_mark_eV": -0.8}}, "states_at_the_fermi_level_per_eV_per_atom": 0.81, "mean_states_per_eV_per_atom_in_ranges_from_the_fermi_level": {"−1.5 to 0 eV": 1.26, "−0.3 to 0 eV": 0.99, "0 to 0.3 eV": 0.68, "0 to 1.5 eV": 0.48}, "shares_at_the_fermi_level_percent": {"Rh 4d": 60, "Zr 4d": 20, "the rest": 20}, "states_at_the_fermi_level_per_eV_per_atom_of_its_element": {"Zr 4d": 0.65, "Rh 4d": 0.65}}, "ground_state": {"method": "r²SCAN", "program": "our DFT code", "energy_above_hull_meV_per_atom": 0, "magnetic_order": "none"}, "notes_on_the_results": {"notes": ["Within 1.5 eV of the Fermi level the density of states, per eV and atom and averaged over about 0.1 eV, is highest (2.04) at −1.15 eV. Within 1.5 eV of the Fermi level it is lowest (0.037) at the upper end of that range."]}, "run_times": {"this_property": ["Our DFT code, r²SCAN single point with density of states (4 atoms, 9×9×9 k-mesh, 17×17×17 k-mesh for the density of states): 9 s on 4 vCPUs (AMD EPYC)."]}}